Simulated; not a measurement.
{"formula": "SnSe", "space_group": "Pnma", "property": "the gap in a hybrid made for molecules, with unscreened exchange at long range", "method": {"name": "a long-range corrected hybrid, starting from the crystal as relaxed in r²SCAN+rVV10", "program": "dft", "settings": {"hybrid": "LC-wPBE"}, "run_in": "LC-ωPBE", "as_run": ["The DFT code calculated the crystal as relaxed in r²SCAN+rVV10, with no atom moved, in LC-ωPBE, which has no exact exchange at short range and 100% at long range, on PBE."], "in_general": "CAM-B3LYP (Yanai et al., 2004) and LC-ωPBE (Vydrov and Scuseria, 2006) lack a crystal's screening. Spin–orbit coupling and zero-point motion are left out. Allowing for those, in our tests CAM-B3LYP's gaps were 1 to 3 eV too wide in semiconductors and main-group oxides, and LC-ωPBE's 4 to 5, reaching 5 and 7 with partly filled d shells. CAM-B3LYP was within about 1 eV in alkali halides and alkaline-earth fluorides. The DFT code gives the levels and the moments. Our own scripts find the band edges, taking levels between the k-mesh's points from a like hybrid of shorter range."}, "notes": ["The DFT code calculated the crystal as relaxed in r²SCAN+rVV10, with no atom moved, in LC-ωPBE, which has no exact exchange at short range and 100% at long range, on PBE."], "values": {"band_gap_by_LC-ωPBE_in_eV": 4.68}, "structure": {"cell": {"a": 11.528, "b": 4.121, "c": 4.576}, "sites": [["Sn", "4c", 0.1179, 0.25, 0.1161], ["Se", "4c", 0.3536, 0.25, 0.0145]], "relaxed_in": "r²SCAN+rVV10", "starting_structure": "a calculated one from the Materials Project"}, "notes_on_the_results": {"notes": ["Band gap (LC-ωPBE): 4.68 eV, indirect, from a point near k = (0, 0, 0.4) to a point near k = (0, 0.33, 0). The least direct gap is 5.10 eV, at a point near k = (0, 0.32, 0). r²SCAN+rVV10's own gap is 0.87 eV, and its least direct gap is 1.13 eV. Here k is in the reciprocal axes of the conventional cell."]}, "run_times": {"this_calculation": ["LC-ωPBE single point (8 atoms, 72 k-points): 56 s on 16 vCPUs (AMD EPYC).", "The DFT code, double-range-separated hybrid single point with band energies (8 atoms, 72 k-points, bands at 7 k-points): 4.7 min on 16 vCPUs (AMD EPYC).", "Together these used 89 vCPU-minutes."]}}